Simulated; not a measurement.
{"formula": "Ba3MnSb2O9", "space_group": "C2/c", "property": "surface energy and band edges", "of": {"face": "(1 1 0)", "termination": "half a plane of Ba2Mn2, with O at 0.20 Å beneath it as cut"}, "method": {"name": "r²SCAN+U (U = 1.7 eV on Mn) on a slab, with HSE06 for the band edges that are marked so", "program": "dft", "known_error": "Magnets with a gap are untested, and on ten faces of other crystals ionisation energies were on average 0.8 eV too low in r²SCAN and 0.4 eV off in HSE06, and up to 1.7 and 1.1 too low. No slab in those tests had a U."}, "notes": ["The slab was started in the crystal's magnetic order, and no other was tried at the face.", "The band edges are the crystal's own, and leave out the face's states in the gap.", "The moments are sizes, for each element's outermost atoms, however deep those lie. Each is within a sphere whose radius is about 0.4 of its atom's shortest bond, so a change in that bond at the face changes the value by that alone.", "The cut leaves half of one plane on each side, and a face that ends in a whole plane can have very different values.", "The cut breaks 23.1 Ba–O (2.83 to 3.14 Å) and 6.9 Mn–O (2.15 to 2.16 Å) bonds per nm², for the two new faces together.", "With a U, the d or f electrons at a face may have several states, and no other was sought.", "The slab is bare and stoichiometric. A learned potential (PET-OMat) chose its cut and starting positions, from which r²SCAN+U relaxed it, with its middle held. A reconstruction may have been missed.", "The values leave out spin–orbit coupling.", "The remaining notes are on the crystal's structure and ground state.", "In our tests on oxides of divalent Mn or Ni, the gap in r²SCAN with a U was mostly too narrow, by up to 1.8 eV.", "r²SCAN+U can choose the wrong magnetic order, or give one to a crystal that really has none."], "caution": "The crystal's structure or ground state is in some doubt; see the notes after the results.", "structure": {"cell": {"a": 5.917, "b": 10.242, "c": 14.63, "beta": 90.76}, "sites": [["Ba", "4e", 0, 0.0014, 0.25], ["Ba", "8f", 0.0052, 0.333, 0.5889], ["Mn", "4a", 0, 0, 0], ["Sb", "8f", 0.0087, 0.3337, 0.1526], ["O", "4e", 0, 0.4813, 0.25], ["O", "8f", 0.0188, 0.171, 0.0858], ["O", "8f", 0.2245, 0.4144, 0.4219], ["O", "8f", 0.2209, 0.2602, 0.2555], ["O", "8f", 0.2382, 0.0855, 0.9076]], "relaxed_in": "r²SCAN+U (U = 1.7 eV on Mn)", "starting_structure": "a calculated one from the Materials Project", "slab": {"atoms": 240, "thickness_A": 20.5, "surface_cell": {"a": 11.83, "b": 14.63, "gamma": 90.4}}}, "values": {"surface_energy_J_per_m2": 0.92, "ionisation_energy_eV": 3.3, "electron_affinity_eV": 1.03, "ionisation_energy_hse06_eV": 3.79, "electron_affinity_hse06_eV": 0.73, "gap_at_face_eV": 1.62, "empty_surface_states_below_conduction_bottom_eV": 0.65, "tensile_surface_stress_averaged_over_directions_N_per_m": -0.1, "outer_atoms_move_out_from_slab_middle_A": {"Ba": -0.11, "Mn": -0.45}, "moment_within_spheres_of_topmost_atoms_μB": {"Mn": 3.79}, "their_moment_within_spheres_in_the_crystal_μB": {"Mn": 4.21}}, "ground_state": {"method": "r²SCAN+U", "program": "dft", "energy_above_hull_meV_per_atom": 0, "magnetic_order": "antiferromagnetic"}, "notes_on_the_results": {"notes": ["The remaining notes are on the crystal's structure and ground state.", "A non-collinear magnetic order, of which none was calculated, is likely to be lower."]}, "run_times": {"this_property": ["The learned potential PET-OMat, first guess at the structure, which DFT may not use (60 atoms): 11 s on 4 vCPUs (AMD EPYC).", "The learned potential PET-OMat, screening and relaxations of candidate slabs, 7 runs: from 10 s (at most 96 atoms) to 24 min (at most 200 atoms, 12 faces) on 16 vCPUs (AMD EPYC), summing to 45 min.", "r²SCAN+U relaxation in a fixed cell, 4 runs (spin-polarised, cell with vacuum): from 97 s (60 atoms, 6 k-points, 6 steps) to 9.5 min (180 atoms, 3 k-points, 9 steps) on 16 vCPUs (AMD EPYC), summing to 25 min.", "r²SCAN+U relaxation in a fixed cell, 2 runs (4 k-points, spin-polarised, cell with vacuum): 8.8 min (240 atoms, 6 steps) and 16 min (300 atoms, 7 steps) on 32 vCPUs (AMD EPYC).", "r²SCAN+U single point, 11 runs (spin-polarised): from 27 s (60 atoms, 20 k-points) to 8.3 min (240 atoms, 4 k-points, cell with vacuum) on 16 vCPUs (AMD EPYC), summing to 32 min.", "r²SCAN+U single point (300 atoms, 5 k-points, spin-polarised, cell with vacuum): 13 min on 32 vCPUs (AMD EPYC).", "r²SCAN+U single point with band energies (300 atoms, 5 k-points, bands at 14 k-points, spin-polarised, cell with vacuum): 34 min on 32 vCPUs (AMD EPYC).", "r²SCAN+U single point with band energies, 3 runs (spin-polarised): from 17 s (60 atoms, 8 k-points, bands at 1 k-point) to 36 min (240 atoms, 4 k-points, bands at 14 k-points, cell with vacuum) on 16 vCPUs (AMD EPYC), summing to 46 min.", "HSE06 single point with band energies (60 atoms, 6 k-points, bands at 1 k-point, spin-polarised): 52 s on 32 vCPUs (AMD EPYC).", "HSE06 single point, out of memory (180 atoms, 3 k-points, spin-polarised, cell with vacuum): 41 s on 16 vCPUs (AMD EPYC).", "HSE06 single point, 2 runs (spin-polarised, cell with vacuum): 6.0 min (60 atoms, 6 k-points) and 19 min (180 atoms, 2 k-points) on 16 vCPUs (AMD EPYC).", "Together these used 85 vCPU-hours.", "These runs were for 3 cuts of its faces together."]}}